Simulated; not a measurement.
{"formula": "BaMgRuP", "space_group": "P4/nmm", "property": "electric field gradients and quadrupole couplings", "method": {"name": "r²SCAN+rVV10", "program": "dft", "known_error": "In our tests on 74 crystals, 83 quadrupole couplings of various elements lay typically 10% from the measured ones, and within 25% four times in five, though small ones can be far off."}, "notes": ["The gradients are for atoms at rest. Vzz is the tensor's principal value of largest size. A coupling is the size of eQVzz/h, for the isotope's tabulated quadrupole moment Q (Stone, IAEA, INDC(NDS)-0833, 2021)."], "caution": "Some of these results are doubtful; see the notes after them.", "structure": {"origin_choice": 2, "cell": {"a": 4.064, "c": 12.579}, "sites": [["Ba", "2c", 0.25, 0.25, 0.2747], ["Mg", "2a", 0.75, 0.25, 0], ["Ru", "2b", 0.75, 0.25, 0.5], ["P", "2c", 0.25, 0.25, 0.5907]], "relaxed_in": "r²SCAN+rVV10", "starting_structure": "a calculated one from the Alexandria database"}, "values": {"sites": {"Ba": {"Vzz_1e21_V_per_m2": -14.6, "asymmetry": 0.0, "isotope": "137Ba", "quadrupole_coupling_size_MHz": 83.4, "highest_NQR_line_MHz": 41.7}, "Mg": {"Vzz_1e21_V_per_m2": 0.42, "asymmetry": 0.0, "Vzz_axis": "along c", "isotope": "25Mg", "quadrupole_coupling_size_MHz": 2.04, "highest_NQR_line_MHz": 0.611}, "Ru": {"Vzz_1e21_V_per_m2": 4.57, "asymmetry": 0.0, "isotope": "101Ru", "quadrupole_coupling_size_MHz": 50.8, "highest_NQR_line_MHz": 15.2}, "P": {"Vzz_1e21_V_per_m2": -1.63, "asymmetry": 0.0}}}, "ground_state": {"method": "r²SCAN+rVV10", "program": "dft", "energy_above_hull_meV_per_atom": 125, "magnetic_order": "none"}, "notes_on_the_results": {"notes": ["At Mg, a coarser mesh of k-points changes the gradient by 6%.", "At Ba, Ru and P, a coarser mesh of k-points may change the gradient by up to a quarter, or by 0.04 × 10²¹ V/m² where it is small."]}, "run_times": {"this_property": ["r²SCAN+rVV10 single point with electric field gradients, 2 runs (8 atoms): 9 s (968 k-points) and 10 s (1,960 k-points) on 16 vCPUs."]}}